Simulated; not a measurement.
{"formula": "MnSc2SnO6", "space_group": "R3", "property": "phonon spectrum", "method": {"name": "harmonic phonons by finite displacements in r²SCAN+U", "program": "The DFT code for the forces and phonopy 4.13 for the interpolation, with our own scripts for the force constants and sums", "known_error": "In our tests of r²SCAN on magnetic insulators, mostly with a U, the highest optical frequency at Γ, without any longitudinal shift, was typically 1% from the measured one and at worst 35% (17 crystals), and the entropy, which lacks the spins' part, up to 22% too low (4)."}, "notes": ["The force constants are from frozen waves at 8 distinct wavevectors, on a superlattice that is at least 10 Å across.", "Its magnetic state has less symmetry than its space group, as has any distortion that comes with it, which can split modes, and where it makes two kinds of one named point, the softer is listed.", "The LO–TO splitting is from Born charges and ε∞ found by perturbation theory with PBEsol+U, on the crystal as relaxed in PBEsol+U, with a U of 3.9 eV on Mn, so the longitudinal modes and the highest frequency are less sure than the rest.", "The optical frequencies at Γ are without the shift of the longitudinal modes.", "The sums over the modes are given whether or not the crystal survives to each temperature, and leave out anharmonicity, thermal expansion and the spins' part.", "An instability between the calculated wavevectors could be missed, as could a weak one to a uniform strain.", "The Debye temperature is that of a Debye spectrum with the same mean frequency, and can lie far from the usual one, which rests on the sound waves.", "The dispersion's lines are in the reciprocal axes of the conventional cell, and run from Γ up to the wave that doubles the primitive cell. A point with * is interpolated, which is least sure for the lowest branches, and can make a real mode imaginary. At ζ = 0 the longitudinal modes have their shift for that direction. The moments make some equivalent directions unlike. Each line is only one of those, and its indices don't say which.", "Wavevectors q are in the reciprocal axes of the conventional cell.", "The values leave out spin–orbit coupling.", "The remaining notes are on the crystal's structure and ground state.", "In our tests on oxides of divalent Mn or Ni, the gap in r²SCAN with a U was mostly too narrow, by up to 1.8 eV.", "r²SCAN+U can choose the wrong magnetic order, or give one to a crystal that really has none."], "structure": {"cell": {"a": 5.352, "c": 14.373}, "sites": [["Mn", "3a", 0, 0, 0], ["Sc", "3a", 0, 0, 0.2164], ["Sc", "3a", 0, 0, 0.7188], ["Sn", "3a", 0, 0, 0.5111], ["O", "9b", 0.0044, 0.3122, 0.1152], ["O", "9b", 0.0486, 0.6811, 0.2781]], "relaxed_in": "r²SCAN+U (U = 1.7 eV on Mn)", "starting_structure": "a calculated one from the Alexandria database"}, "values": {"has_imaginary_modes": false, "highest_frequency_cm-1": 677, "optical_frequencies_at_gamma_cm-1": [150, 198, 198, 215, 238, 238, 268, 268, 282, 301, 301, 330, 330, 351, 376, 412, 412, 423, 423, 436, 494, 494, 500, 573, 573, 591, 644], "highest_longitudinal_frequency_at_gamma_cm-1": 677, "frequencies_at_zone_boundary_cm-1": {"q = (0, 0, 3/2)": [106, 106, 144, 144, 148, 152, 218, 256, 256, 279, 280, 280, 311, 311, 336, 336, 347, 397, 397, 398, 433, 433, 505, 510, 510, 558, 558, 582, 641, 675], "q = (1/2, 0, 1/2)": [108, 110, 121, 136, 158, 160, 222, 240, 242, 267, 286, 297, 301, 307, 321, 328, 358, 388, 403, 419, 420, 438, 473, 477, 510, 542, 593, 612, 644, 664], "q = (0, 1/2, 1)": [109, 126, 138, 145, 151, 187, 193, 211, 224, 245, 270, 281, 303, 318, 342, 354, 361, 385, 398, 421, 434, 450, 468, 501, 526, 538, 569, 609, 624, 661]}, "dispersion_cm-1": {"(ζ, 0, 0)": {"ζ = 0": [0, 0, 0, 150, 198, 201, 215, 238, 238, 268, 270, 282, 301, 311, 330, 351, 363, 376, 412, 413, 423, 436, 483, 494, 500, 563, 573, 591, 644, 677], "ζ = 3/4*": [91, 111, 136, 149, 156, 172, 211, 225, 245, 269, 276, 294, 307, 316, 325, 336, 361, 378, 403, 415, 439, 443, 484, 492, 517, 541, 573, 598, 640, 666], "ζ = 3/2": [109, 126, 138, 145, 151, 187, 193, 211, 224, 245, 270, 281, 303, 318, 342, 354, 361, 385, 398, 421, 434, 450, 468, 501, 526, 538, 569, 609, 624, 661]}, "(ζ, ζ, 0)": {"ζ = 0": [0, 0, 0, 150, 198, 201, 215, 238, 238, 268, 270, 282, 301, 311, 330, 351, 363, 376, 412, 413, 423, 436, 483, 494, 500, 563, 573, 591, 644, 677], "ζ = 1/3*": [111, 123, 130, 139, 149, 161, 195, 228, 248, 254, 267, 298, 303, 313, 332, 350, 366, 383, 402, 412, 433, 451, 457, 473, 518, 543, 589, 621, 627, 660], "ζ = 1/2": [109, 126, 138, 145, 151, 187, 193, 211, 224, 245, 270, 281, 303, 318, 342, 354, 361, 385, 398, 421, 434, 450, 468, 501, 526, 538, 569, 609, 624, 661]}, "(0, 0, ζ)": {"ζ = 0": [0, 0, 0, 155, 198, 198, 218, 238, 238, 267, 268, 301, 301, 330, 330, 344, 372, 377, 412, 412, 423, 423, 483, 494, 494, 573, 573, 582, 637, 667], "ζ = 3/4*": [68, 68, 115, 152, 167, 175, 209, 248, 251, 272, 280, 302, 304, 309, 329, 340, 358, 395, 399, 403, 430, 435, 494, 498, 501, 565, 568, 581, 640, 671], "ζ = 3/2": [106, 106, 144, 144, 148, 152, 218, 256, 256, 279, 280, 280, 311, 311, 336, 336, 347, 397, 397, 398, 433, 433, 505, 510, 510, 558, 558, 582, 641, 675]}}, "density_of_states": {"bin_width_cm-1": 40, "percent_of_modes": [0, 1, 5, 10, 5, 7, 9, 10, 8, 7, 9, 7, 6, 4, 4, 5, 4]}, "mean_frequency_cm-1": 351, "mean_frequency_by_element_cm-1": {"Mn": 185, "Sc": 282, "Sn": 206, "O": 426}, "debye_temperature_of_the_mean_frequency_K": 674, "widest_gap_cm-1": 15, "branch_groups": [{"branches": 25, "range_cm-1": [0, 526], "kinetic_energy_percent": {"O": 53, "Sc": 23, "Mn": 12, "Sn": 12}}, {"branches": 4, "range_cm-1": [538, 644], "kinetic_energy_percent": {"O": 94}}, {"branches": 1, "range_cm-1": [659, 677], "kinetic_energy_percent": {"O": 87}}], "zero_point_energy_meV_per_atom": 65.3, "vibrational_free_energy_meV_per_atom": {"50 K": 65, "100 K": 64, "200 K": 57, "298 K": 42, "600 K": -41, "1000 K": -206}, "vibrational_entropy_J_per_K_mol_atoms": {"50 K": 0.7, "100 K": 3.6, "200 K": 11.2, "298 K": 18.1, "600 K": 33.3, "1000 K": 45.5}, "isochoric_heat_capacity_J_per_K_mol_atoms": {"50 K": 2.0, "100 K": 7.0, "200 K": 15.2, "298 K": 19.3, "600 K": 23.3, "1000 K": 24.3}, "isochoric_specific_heat_at_298_K_J_per_g_K": 0.538, "mean_on_site_force_constant_N_per_m": {"Mn": 133, "Sc": 247, "Sn": 413, "O": 190}, "rms_displacement_along_one_axis_at_298_K_Å": {"Mn": 0.078, "Sc": 0.066, "Sn": 0.059, "O": 0.075}, "rms_displacement_along_one_axis_at_0_K_Å": {"Mn": 0.044, "Sc": 0.04, "Sn": 0.031, "O": 0.054}, "rms_displacement_by_axis_at_298_K_Å": {"Mn": {"c": 0.085, "perpendicular to c": 0.074}, "Sc": {"c": 0.068, "perpendicular to c": 0.065}, "Sn": {"c": 0.062, "perpendicular to c": 0.058}, "O": {"c": 0.079, "perpendicular to c": 0.073}}}, "ground_state": {"method": "r²SCAN+U", "program": "dft", "energy_above_hull_meV_per_atom": 35, "magnetic_order": "antiferromagnetic"}, "notes_on_the_results": {"notes": ["The zone's boundary is listed only where a wave doubles the cell. The softest mode there has 56% of its kinetic energy on Sn, 21% on O and 18% on Sc, and moves the atoms mostly perpendicular to c. Sn moves furthest.", "The forces are those of its calculated antiferromagnetic order at 0 K."]}, "run_times": {"this_property": ["r²SCAN+U single point, 280 runs (spin-polarised): from 18 s (20 atoms, 96 k-points) to 67 s (40 atoms, 48 k-points) on 16 vCPUs, summing to 3.3 h.", "PBEsol+U single point (20 atoms, 36 k-points, spin-polarised): 31 s on 4 vCPUs (AMD EPYC).", "PBEsol+U single point (20 atoms, 168 k-points, spin-polarised): 21 s on 16 vCPUs (AMD EPYC).", "PBEsol+U relaxation (20 atoms, 36 k-points, spin-polarised, 6 steps): 14 s on 16 vCPUs (AMD EPYC).", "PBEsol+U single point with band energies, 2 runs (20 atoms, 168 k-points, spin-polarised): 17 s (bands at 7 k-points) and 49 s (bands at 144 k-points) on 16 vCPUs (AMD EPYC).", "PBEsol+U DFPT permittivity and Born charges with their ground state (20 atoms, 64 k-points, further k-points of its own for the field's response, spin-polarised): 61 s on 16 vCPUs (AMD EPYC).", "phonopy, phonon spectrum and thermal properties from given force constants (10 atoms): 5 s on 4 vCPUs (AMD EPYC).", "phonopy, phonon density of states from given force constants (10 atoms): 3 s on 4 vCPUs (AMD EPYC).", "phonopy, phonon dispersion from given force constants (10 atoms): 2 s on 4 vCPUs (AMD EPYC).", "Together these used 54 vCPU-hours."]}}